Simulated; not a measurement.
{"formula": "Pb4Zr3TiO12", "space_group": "I4mm", "property": "surface energy and band edges", "of": {"face": "(3 1 0)", "terminations": ["half a plane of O, with Pb at 0.56 Å beneath it as cut", "half a plane of O, with Pb2Zr2O2 at 0.66 Å beneath it as cut"]}, "method": {"name": "r²SCAN on a slab", "program": "dft"}, "notes": ["The cut leaves half of one plane on each side, and a face that ends in a whole plane can have very different values.", "The slab's two sides differ, so its energy and stress are their means, and any pair of numbers is in the order of the terminations.", "The slab is bare and stoichiometric. A learned potential (PET-OMat) chose its cut and starting positions, from which r²SCAN relaxed it, with its middle held.", "The values leave out spin–orbit coupling.", "The remaining notes are on the crystal's structure and ground state.", "The gap in r²SCAN is typically 20 to 30% too narrow, by our tests.", "With spin–orbit coupling a gap in r²SCAN is usually too narrow, so it needn't be nearer the real one than the gap without."], "caution": "Some of these results are doubtful; see the notes after them.", "structure": {"cell": {"a": 8.148, "c": 8.56}, "sites": [["Pb", "8c", 0.2385, 0.2385, 0], ["Zr", "2a", 0, 0, 0.2901], ["Zr", "4b", 0, 0.5, 0.2836], ["Ti", "2a", 0, 0, 0.774], ["O", "2a", 0, 0, 0.0598], ["O", "2a", 0, 0, 0.57], ["O", "4b", 0, 0.5, 0.0535], ["O", "8d", 0.2405, 0, 0.8204], ["O", "8d", 0.2511, 0, 0.3276]], "relaxed_in": "r²SCAN", "starting_structure": "an ordered model of a disordered alloy, made by putting other elements into a structure from the Materials Project or the Crystallography Open Database and relaxing it with the learned potential PET-OMat", "slab": {"atoms": 140, "thickness_A": 18.0, "surface_cell": {"a": 8.56, "b": 13.58, "gamma": 108.4}}}, "values": {"mean_surface_energy_J_per_m2": null, "ionisation_energy_eV": null, "electron_affinity_eV": null}, "ground_state": {"method": "r²SCAN", "program": "dft", "energy_above_hull_meV_per_atom": 40, "magnetic_order": "none"}, "notes_on_the_results": {"notes": ["More than 3.5 Å below the face, neighbouring atoms move 0.7 Å against each other as the slab relaxes, so it may no longer be a piece of this crystal. So its figures are unreliable, and none is given as a value.", "The cut breaks 10.0 Pb–O (2.48 to 2.80 Å), 4.5 Zr–O (2.06 to 2.14 Å) and 2.7 Ti–O (2.00 Å) bonds per nm², besides 5.4 Pb–O (2.92 Å) contacts, for the two new faces together.", "The remaining notes are on the crystal's structure and ground state.", "Another structure of this formula, one from the Materials Project in space group Pm, lies 9 meV per atom below the crystal."], "on_the_method": {"known_error": "None applies, since it gives no value."}}, "run_times": {"this_property": ["The learned potential PET-OMat, first guess at the structure, which DFT may not use (20 atoms): 18 s on 4 vCPUs (Intel Xeon).", "The learned potential PET-OMat, screening and relaxations of candidate slabs, 5 runs (at most 128 atoms): from 3.0 min (1 face) to 14 min (12 faces) on 16 vCPUs, summing to 30 min.", "r²SCAN single point, 20 runs: from 14 s (60 atoms, 4 k-points, cell with vacuum) to 8.3 min (120 atoms, 28 k-points, cell with vacuum) on 16 vCPUs, summing to 48 min.", "r²SCAN single point, 6 runs: from 19 s (20 atoms, 54 k-points) to 56 s (40 atoms, 30 k-points) on 4 vCPUs (AMD EPYC), summing to 3.5 min.", "r²SCAN relaxation in a fixed cell, 6 runs (4 k-points, cell with vacuum): from 33 s (60 atoms, 7 steps) to 3.5 min (140 atoms, 10 steps) on 16 vCPUs (AMD EPYC), summing to 11 min.", "r²SCAN single point with band energies, 3 runs (cell with vacuum): from 2.5 min (100 atoms, 9 k-points, bands at 16 k-points) to 4.7 min (140 atoms, 6 k-points, bands at 17 k-points) on 16 vCPUs (AMD EPYC), summing to 9.9 min.", "r²SCAN single point with band energies, 2 runs (20 atoms, bands at 1 k-point): 13 s (3×3×3 k-mesh) and 16 s (32 k-points) on 4 vCPUs (AMD EPYC).", "HSE06 single point with band energies (20 atoms, 32 k-points, bands at 1 k-point): 26 s on 16 vCPUs (AMD EPYC).", "HSE06 single point, 2 runs (60 atoms, 4 k-points, cell with vacuum): 21 to 28 min each on 16 vCPUs (AMD EPYC).", "Together these used 40 vCPU-hours.", "These runs were for 7 cuts of its faces together."]}}